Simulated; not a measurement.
{"formula": "Sr3Pd8Cu", "space_group": "R3m", "property": "plasma frequency and Fermi velocity", "method": {"name": "r²SCAN", "program": "The DFT code and BoltzTraP2 26.3.1", "known_error": "In our tests on 28 metals, its plasma frequencies missed the measured ones by 13% in the median and were mostly too high, most of all in the magnets Fe and FeSn, at 1.7 and 2.6 times the measured."}, "notes": ["BoltzTraP2 interpolated the bands from 290 irreducible k-points. The sums over the Fermi surface are at 300 K, without spin–orbit coupling. The plasma frequency is Drude's, unscreened. All electrons are taken to have one mean free path λ, which isn't calculated. Correlations that make electrons heavier are left out."], "values": {"plasma_frequency_eV": 2.91, "rms_fermi_velocity_1e5_m_per_s": 3.48, "resistivity_times_mean_free_path_1e-16_ohm_m2": 21.5, "lowest_plasma_frequency_eV": 2.61, "highest_plasma_frequency_eV": 3.06, "resistivity_times_mean_free_path_along_best_axis_1e-16_ohm_m2": 20.2, "resistivity_times_mean_free_path_along_worst_axis_1e-16_ohm_m2": 24.7}, "structure": {"cell": {"a": 5.49, "c": 26.629}, "sites": [["Sr", "3a", 0, 0, 0], ["Sr", "3a", 0, 0, 0.1301], ["Sr", "3a", 0, 0, 0.5192], ["Pd", "3a", 0, 0, 0.3174], ["Pd", "3a", 0, 0, 0.8181], ["Pd", "9b", 0.1666, 0.8334, 0.4002], ["Pd", "9b", 0.1667, 0.8333, 0.9026], ["Cu", "3a", 0, 0, 0.6533]], "relaxed_in": "r²SCAN", "starting_structure": "a calculated one from the Alexandria database"}, "ground_state": {"method": "r²SCAN", "program": "dft", "energy_above_hull_meV_per_atom": 83, "magnetic_order": "none"}, "notes_on_the_results": {"notes": ["The plasma frequency is 3.06 eV in the ab plane and 2.61 along c, with a root mean square of 2.91. On their own k-mesh, these sums have 0.52 states per eV and atom at the Fermi level.", "The resistivity times λ is 20.2 × 10⁻¹⁶ Ω m² in the ab plane and 24.7 along c, with a harmonic mean of 21.5."]}, "run_times": {"this_property": ["r²SCAN single point with band energies (12 atoms, 196 k-points, bands at 48 k-points): 28 s on 4 vCPUs (AMD EPYC).", "r²SCAN single point with band energies, 4 runs (12 atoms, 196 k-points): from 14 s (bands at 98 k-points) to 49 s (bands at 320 k-points) on 16 vCPUs, summing to 2.0 min.", "BoltzTraP2, band interpolation and Boltzmann transport, 3 runs (12 atoms, 7 bands): from 3 s (48 irreducible k-points) to 3 s (290 irreducible k-points) on 4 vCPUs (Intel Xeon), summing to 9 s.", "Together these used 34 vCPU-minutes."]}}